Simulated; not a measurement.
{"formula": "NH4NaMnP2O7·3H2O", "space_group": "Cc", "property": "piezoelectric response", "method": {"name": "r²SCAN+U (U = 1.7 eV on Mn), from the Berry phases and stresses of strained cells, the Born charges and the vibrations at Γ, at 0 K, with those charges from Berry phases, and with the electronic permittivity in HSE06, in its magnetic order", "program": "dft", "known_error": "In our tests of r²SCAN on three crystals like wurtzite, d₃₃ was 2 to 20% from the measured one, and a soft crystal's coefficients, or those whose electrons' and atoms' parts largely cancel, can be much further off; none of those tests was on a magnet."}, "notes": ["Perturbation theory here doesn't take r²SCAN with spin, so the electronic permittivity, on which k² and g rest in part, is HSE06's. In our tests HSE06's electronic permittivity was 5% below the measured one in MnO, and 7 to 25% below PBEsol+U's in four oxides. The H nuclei's zero-point motion is left out, and can change the response greatly where a hydrogen bond is short or a group of atoms turns easily.", "The coefficients are the independent ones of one domain, in Voigt's notation, with x along a and y in the plane of a and b. e is for a held strain, and d for a free crystal. Both change sign in the inverted crystal.", "The remaining notes are on the crystal's structure and ground state.", "In our tests on oxides of divalent Mn or Ni, the gap in r²SCAN with a U was mostly too narrow, by up to 1.8 eV.", "r²SCAN+U can choose the wrong magnetic order, or give one to a crystal that really has none."], "structure": {"cell": {"a": 10.067, "b": 16.268, "c": 5.575, "beta": 103.93}, "sites": [["Na", "4a", 0.0053, 0.0606, 0.0015], ["Mn", "4a", 0.0378, 0.2569, 0.7725], ["P", "4a", 0.3312, 0.3727, 0.9028], ["P", "4a", 0.3508, 0.2123, 0.6939], ["O", "4a", 0.1506, 0.1811, 0.0989], ["O", "4a", 0.1553, 0.0375, 0.7353], ["O", "4a", 0.1764, 0.3605, 0.8579], ["O", "4a", 0.1958, 0.2023, 0.5991], ["O", "4a", 0.3646, 0.4559, 0.8134], ["O", "4a", 0.3819, 0.3096, 0.7132], ["O", "4a", 0.405, 0.038, 0.2492], ["O", "4a", 0.403, 0.177, 0.9538], ["O", "4a", 0.4085, 0.3488, 0.1619], ["O", "4a", 0.4285, 0.1806, 0.5111], ["N", "4a", 0.1418, 0.4356, 0.3189], ["H", "4a", 0.0552, 0.4724, 0.2898], ["H", "4a", 0.1476, 0.4018, 0.4763], ["H", "4a", 0.1355, 0.3971, 0.1696], ["H", "4a", 0.1581, 0.0915, 0.6617], ["H", "4a", 0.1591, 0.1949, 0.2738], ["H", "4a", 0.2441, 0.1757, 0.08], ["H", "4a", 0.2279, 0.4728, 0.3381], ["H", "4a", 0.2429, 0.0119, 0.7349], ["H", "4a", 0.3958, 0.0691, 0.0966], ["H", "4a", 0.4133, 0.0831, 0.3698]], "relaxed_in": "r²SCAN+U (U = 1.7 eV on Mn)", "starting_structure": "a measured one from the Crystallography Open Database"}, "values": {"largest_longitudinal_e_C_per_m2": 0.39, "largest_longitudinal_d_pC_per_N": 3.4, "largest_shear_d_pC_per_N": 4.0, "size_of_hydrostatic_d_pC_per_N": 6.7, "largest_longitudinal_g_mV_m_per_N": 54.3, "largest_thickness_coupling_k2_percent": 2.8, "largest_shear_thickness_coupling_k2_percent": 0.8, "largest_clamped_film_e31f_C_per_m2": 0.21, "largest_harvesting_figure_GPa": 0.64, "e_C_per_m2": {"e11": -0.1, "e12": 0.06, "e13": 0.03, "e15": 0.03, "e24": -0.05, "e26": -0.09, "e31": -0.23, "e32": -0.31, "e33": -0.39, "e35": -0.02}, "d_pC_per_N": {"d11": -1.5, "d12": 1.3, "d13": 0.5, "d15": 0.9, "d24": -1.8, "d26": -3.0, "d31": -0.4, "d32": -2.9, "d33": -3.4, "d35": -1.1}, "elastic_constants_GPa": {"C11": 94.9, "C12": 28.5, "C13": 31.6, "C22": 70.1, "C23": 28.6, "C33": 87.0, "C44": 21.8, "C55": 28.3, "C66": 28.3, "C15": -2.5, "C25": -2.1, "C35": -0.6, "C46": 2.8}}, "ground_state": {"method": "r²SCAN+U", "program": "dft", "energy_above_hull_meV_per_atom": 0, "magnetic_order": "antiferromagnetic"}, "notes_on_the_results": {"notes": ["The longitudinal e is largest in size along (x, y, z) = (0.02, 0.00, 1.00), at −0.39 C/m². Of that, −0.13 comes from the electrons with the atoms held, and −0.26 from the atoms' shifts, to which the vibration at 179 cm⁻¹ (52% O and 31% Mn, by kinetic energy) gives −0.13.", "A plate's most nearly longitudinal thickness vibration has a coupling k² of up to 2.8%, with the plate's normal along (x, y, z) = (0.07, 0.00, 1.00). Along it, the static permittivity with the cell held is 6.9, and the stiffness against stretching is 87 GPa. A shear thickness vibration's k² is up to 0.8%, with the normal along (x, y, z) = (−0.43, 0.76, 0.49). Its motion is along (x, y, z) = (0.80, 0.19, 0.57), with an e of 0.12 C/m² in size and a stiffness at zero field of 28.9 GPa. The static permittivity along that normal is 6.9.", "In a film that its substrate holds in the plane, the transverse coefficient e₃₁,f, which is the charge on its faces for a stretch in the plane, is up to 0.21 C/m² in size, with the film's normal along (x, y, z) = (−0.58, 0.00, 0.82). With that normal, e₃₁,f is −0.21 C/m² for a stretch along (x, y, z) = (0.00, 1.00, 0.00), against −0.15 for one across that. Of the −0.21, +0.02 comes from the electrons with the atoms held, and −0.23 from the atoms' shifts. The harvesting figure e₃₁,f²/ε is up to 0.64 GPa, with the normal along (x, y, z) = (−0.61, 0.00, 0.80), where the film's relative permittivity is 7.5.", "In size, the largest longitudinal d is 3.4 pC/N, along (x, y, z) = (0.06, 0.00, 1.00). The largest voltage coefficient g of a plate with electrodes on its faces, which is d over the free crystal's permittivity, both along its normal, is 54.3 mV m/N, along (x, y, z) = (0.13, 0.00, 0.99). The largest shear coefficient of any cut is 4.0 pC/N in size, with the field along (x, y, z) = (−0.53, −0.53, 0.66), and the shear in a plane that contains the field. The hydrostatic coefficient, which is the polarisation that an equal pressure on all sides gives, is 6.7 pC/N in size.", "For comparison, the crystal was relaxed again and calculated wholly in PBEsol, with a U of 3.9 eV on Mn. Its volume there is 0.1% smaller. Its gap on the k-mesh is then 4.05 eV. That gives a largest longitudinal e of 0.50 C/m² and d of 4.4 pC/N. That relaxation, and any run in PBEsol with phonons or Berry phases, count in this record's times, but not in its values."]}, "run_times": {"this_property": ["r²SCAN+U finite-difference Γ-point phonons with their ground state (50 atoms, 24 k-points, spin-polarised): 78 min on 16 vCPUs (Intel Xeon).", "r²SCAN+U single point with Berry-phase polarisation, 160 runs (50 atoms, spin-polarised): from 16 s to 1.7 min (both of those: 36 k-points) on 16 vCPUs, summing to 2.0 h.", "HSE06 single point (50 atoms, 9 k-points, spin-polarised): 56 s on 16 vCPUs (Intel Xeon).", "HSE06 DFPT permittivity and Born charges with their ground state (50 atoms, 9 k-points, further k-points of its own for the field's response, spin-polarised): 12 min on 32 vCPUs (Intel Xeon).", "PBEsol+U single point (50 atoms, 24 k-points, spin-polarised): 22 s on 16 vCPUs (Intel Xeon).", "PBEsol+U relaxation, 2 runs (50 atoms, spin-polarised): 49 s (112 k-points, 2 steps) and 77 s (24 k-points, 11 steps) on 16 vCPUs.", "PBEsol+U single point with band energies, 2 runs (50 atoms, 112 k-points, spin-polarised): 2.6 min (bands at 21 k-points) and 3.1 min (bands at 70 k-points) on 16 vCPUs (Intel Xeon).", "PBEsol+U DFPT Γ-point phonons, permittivity and Born charges with their ground state (50 atoms, 24 k-points, further k-points of its own for the field's response, spin-polarised): 17 min on 16 vCPUs (Intel Xeon).", "PBEsol+U single point with Berry-phase polarisation, 9 runs (50 atoms, 45 k-points, spin-polarised): 28 to 49 s each on 16 vCPUs (Intel Xeon), summing to 5.5 min.", "Together these used 67 vCPU-hours."]}}